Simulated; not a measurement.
{"formula": "KBe4P3", "space_group": "P4/mmm", "property": "relaxed structure and formation energy", "method": {"name": "r²SCAN", "program": "dft", "known_error": "On compounds other than oxides and halides in our tests, it missed measured formation enthalpies by 0.06 eV per atom and volumes by 1.6% on average. Its competing phases and elements may have used any of our builds. Put on one zero, their energies agreed within 0.13 meV per atom in nine of ten, but about one magnetic run in fifty ended in another state."}, "notes": ["A learned potential took the relaxation's first steps, and DFT finished it. No distortion of lower symmetry was looked for, except any that an order of spins or orbitals brings, so the crystal may be unstable against one.", "The hull is built from a list of measured and predicted phases of these elements, in the same method. Most of those were relaxed by a learned potential and then loosely by DFT, which in a few left the potential's cell as it was.", "A label such as P1 counts that element's sites, in the structure's order.", "The formation energy is relative to bcc K, hcp Be and black P (measured enthalpies usually start from red P or else from white P, which lies higher)."], "values": {"formation_energy_eV_per_atom": -0.475, "energy_above_hull_meV_per_atom": 0, "cohesive_energy_eV_per_atom": 3.75, "band_gap_eV": 1.05, "gap_is_direct": false, "least_direct_gap_eV": 1.29, "density_g_per_cm3": 2.22, "volume_Å3_per_atom": 15.71, "magnetic_order": "none", "dimensions_of_bonding": 3, "is_polar": false, "nearest_neighbours_Å": {"Be–P": 2.15, "K–P": 3.38}, "neighbours": {"K": "8 P at 3.38 Å [KP₈ cube]", "Be": "4 P (2 at 2.15 and 2 at 2.30 Å) [BeP₄ tetrahedron, angles 104 to 115°]", "P1": "8 Be at 2.30 Å", "P2": "4 Be at 2.15 Å and 4 K at 3.38 Å"}, "shortest_distances_of_other_pairs_Å": {"Be–Be": 2.57, "K–K": 3.63, "K–Be": 3.81}, "lowest_mixture_of_other_formulas": [{"formula": "Be3P2", "space_group": "P4_2/nmc", "share_of_atoms": 0.625, "formation_energy_eV_per_atom": -0.331, "structure_is_by_analogy": true}, {"formula": "KBeP", "space_group": "Pnma", "share_of_atoms": 0.375, "formation_energy_eV_per_atom": -0.595, "structure_is_from": "OQMD"}], "energy_above_that_mixture_meV_per_atom": -45}, "structure": {"cell": {"a": 3.633, "c": 9.52}, "sites": [["K", "1a", 0, 0, 0], ["Be", "4i", 0, 0.5, 0.3522], ["P", "1b", 0, 0, 0.5], ["P", "2h", 0.5, 0.5, 0.2306]], "relaxed_in": "r²SCAN", "before_relaxation": {"source": "a calculated one, made by putting other elements into a structure from the Materials Project or the Crystallography Open Database and relaxing it with the learned potential PET-OMat", "space_group": "P4/mmm", "cell": {"a": 3.64, "c": 9.576}, "sites": [["K", "1a", 0, 0, 0], ["Be", "4i", 0, 0.5, 0.3532], ["P", "1b", 0, 0, 0.5], ["P", "2h", 0.5, 0.5, 0.2317]]}}, "notes_on_the_results": {"notes": ["Through its 4 P, Be shares edges with 5 Be, and corners with 10 Be (Be–P–Be 104 to 180°). That count leaves out K.", "Another structure of this formula, one built by analogy with a form of KZn₄P₃, in space group R-3m, lies 55 meV per atom above the crystal.", "The relaxed crystal is itself among the listed phases, one from Alexandria.", "No moments survive from a start with parallel spins.", "The band gap is indirect, from Γ to M. The least direct gap lies at Γ.", "At its size, the gap in r²SCAN is typically 20 to 40% too narrow, by our tests, and can be under half the real one."]}, "run_times": {"relaxation_and_ground_state": ["r²SCAN single point, 2 runs (8 atoms): 6 s (100 k-points, spin-polarised) and 6 s (300 k-points) on 4 vCPUs.", "r²SCAN relaxation (8 atoms, 100 k-points, 5 steps): 7 s on 4 vCPUs (AMD EPYC).", "r²SCAN single point with band energies, 2 runs (8 atoms, 100 k-points): 5 s (bands at 6 k-points) and 6 s (bands at 63 k-points) on 4 vCPUs (AMD EPYC).", "Together these used 2.0 vCPU-minutes."]}}